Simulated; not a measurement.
{"formula": "Tl3Ce3VSe8", "space_group": "R-3m", "property": "plasma frequency and Fermi velocity", "method": {"name": "r²SCAN+rVV10", "program": "The DFT code and BoltzTraP2 26.3.1", "known_error": "In our tests on 28 metals, its plasma frequencies missed the measured ones by 13% in the median and were mostly too high, most of all in the magnets Fe and FeSn, at 1.7 and 2.6 times the measured."}, "notes": ["BoltzTraP2 interpolated the bands from 146 irreducible k-points. The sums over the Fermi surface are at 300 K, without spin–orbit coupling. The plasma frequency is Drude's, unscreened. All electrons are taken to have one mean free path λ, which isn't calculated. Correlations that make electrons heavier are left out.", "These are the figures of the magnetic order that is given, and can change much with that order.", "Where Ce's 4f states lie at the Fermi level, their correlation can make the real velocity and plasma frequency far lower.", "The remaining notes are on the crystal's structure and ground state.", "r²SCAN leaves the 4f electron of trivalent Ce at the Fermi level, which can make an insulator a metal. A partly filled 4f shell has several states in r²SCAN, and a calculation can end in one that is up to 0.1 eV per atom above the lowest.", "Without a U, r²SCAN+rVV10 can turn an insulating sulfide or selenide with moments into a metal, as r²SCAN did GaV₄S₈ in our tests, though most such metals had no gap in HSE06 either.", "r²SCAN+rVV10 can give a metal moments that are too large, or that the real one lacks, and can choose the wrong order."], "caution": "Some of these results are doubtful; see the notes after them.", "structure": {"cell": {"a": 8.304, "c": 23.071}, "sites": [["Tl", "9d", 0.5, 0, 0.5], ["Ce", "9e", 0.5, 0, 0], ["V", "3a", 0, 0, 0], ["Se", "6c", 0, 0, 0.2618], ["Se", "18h", 0.1528, 0.8472, 0.0652]], "relaxed_in": "r²SCAN+rVV10", "starting_structure": "a calculated one from the Alexandria database"}, "values": {"plasma_frequency_eV": 0.12, "rms_fermi_velocity_1e5_m_per_s": 0.11, "resistivity_times_mean_free_path_1e-16_ohm_m2": 476, "lowest_plasma_frequency_eV": 0.05, "highest_plasma_frequency_eV": 0.14, "resistivity_times_mean_free_path_along_best_axis_1e-16_ohm_m2": 352, "resistivity_times_mean_free_path_along_worst_axis_1e-16_ohm_m2": null, "spin_polarisation_of_current_percent": 100}, "ground_state": {"method": "r²SCAN+rVV10", "program": "dft", "energy_above_hull_meV_per_atom": 74, "magnetic_order": "ferromagnetic", "kind_of_order_is_decided_in_this_method": false}, "notes_on_the_results": {"notes": ["The plasma frequency is 0.14 eV in the ab plane and 0.05 along c, with a root mean square of 0.12.", "The resistivity times λ is 352 × 10⁻¹⁶ Ω m² in the ab plane and 1600 along c, with a harmonic mean of 476. A product of over 999 isn't given as a value, since it is only rough, and the k-mesh's noise can make it far too low.", "The mean plasma frequency is 0.12 eV for the majority spin and 0.00 eV for the minority spin, which add in squares. In these sums the two spins have 1.39 and 0.00 states per eV and atom. With one relaxation time, the current's spin polarisation is 100%, in favour of the majority spin.", "A plasma frequency under 0.2 eV may be mostly the k-mesh's noise.", "The remaining notes are on the crystal's structure and ground state.", "The magnetic order is undecided, since the states that were compared may fill their orbitals differently.", "The V ions lie on a symmetry axis and, by a rough count from the net moment, may have their d level partly filled. Uniform strains that split it led to no clearly lower state, but no run started from a Jahn–Teller distortion that alternates from ion to ion. So r²SCAN+rVV10 could have missed a gap that needs such a distortion, or an order of the orbitals or charges."]}, "run_times": {"this_property": ["r²SCAN+rVV10 single point with band energies, 8 runs (15 atoms, 6×6×6 k-mesh, spin-polarised): from 3.9 min (bands at 55 k-points) to 9.0 min (bands at 320 k-points) on 16 vCPUs (Intel Xeon), summing to 45 min.", "BoltzTraP2, band interpolation and Boltzmann transport, 3 runs (15 atoms, 7 bands): from 3 s (28 irreducible k-points) to 3 s (146 irreducible k-points) on 4 vCPUs (AMD EPYC), summing to 9 s.", "Together these used 12 vCPU-hours."]}}